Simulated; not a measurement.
{"formula": "BiVO4", "space_group": "Pbcn", "property": "large polarons", "method": {"name": "r²SCAN, by Fröhlich's model and Feynman's solution of it, from the band masses, the Born charges and the vibrations at Γ", "program": "dft", "known_error": "In our tests on six simple semiconductors and halides, the electrons' coupling lay within 20% of the value that follows from measurements in five (listed by Devreese, arXiv:cond-mat/0004497) and was half of it in CuCl (whose measured phonon we took from memory), and holes, edges of d or f bands and compounds of Pb, Bi or Po weren't tested."}, "notes": ["Spin–orbit coupling is left out. Where an edge is made of the levels of Bi, other than s levels, it can change that carrier's mass severalfold, and the other values change with the mass.", "Masses are in electron masses, at the polar phonons' energy from each band edge, and α is the Fröhlich coupling. The model leaves out short-range forces, which can trap a carrier whatever its α.", "Here k is in the reciprocal vectors of the cell that is given.", "The remaining notes are on the crystal's structure and ground state.", "A real form can lie above another if it is made at high pressure or temperature. DFT can also misrank two forms, as r²SCAN puts rutile above anatase, and hcp Co above bcc.", "With spin–orbit coupling a gap in r²SCAN is usually too narrow, so it needn't be nearer the real one than the gap without."], "caution": "Some of these results are doubtful; see the notes after them.", "values": {"electron_frohlich_coupling": null, "electron_polaron_binding_meV": null, "electron_polaron_mass_m_e": null, "hole_frohlich_coupling": 3.69, "hole_polaron_binding_meV": 160, "hole_polaron_mass_m_e": 3.3, "mean_longitudinal_polar_phonon_meV": 41}, "structure": {"cell": {"a": 5.023, "b": 11.979, "c": 5.307}, "sites": [["Bi", "4c", 0, 0.1148, 0.25], ["V", "4c", 0, 0.3935, 0.25], ["O", "8d", 0.1467, 0.3076, 0.0436], ["O", "8d", 0.2442, 0.0343, 0.9154]], "relaxed_in": "r²SCAN", "starting_structure": "a measured one from the Crystallography Open Database"}, "ground_state": {"method": "r²SCAN", "program": "dft", "energy_above_hull_meV_per_atom": 8, "magnetic_order": "none"}, "notes_on_the_results": {"notes": ["ε∞ is 5.64 and ε₀ is too large to be sure of, and 1/ε∞ − 1/ε₀, as a mean over directions, is 0.163. The longitudinal polar modes that screen most lie between 20 and 112 meV. One mean stands for them only roughly.", "Electrons, at a point near k = (0.48, 0, 0): by our interpolation, one of their bands is flat, or curves the other way, in some direction, so no mass is given, and the model isn't applied.", "Holes, at a point near k = (0, 0, 0.43): the conductivity mass is 1.2, and α uses ⟨√m⟩² = 1.3. Summed over the polar modes, α is 3.69, and with a mean phonon of 41 meV the length √(ħ/2mω) is 8.4 Å. The polaron is bound by 160 meV, and its mass is 3.3. With the band's anisotropy, the coupling adds to the polaron's mass, to first order, as α = 4.58 would in a round band. By direction and band, the masses run from about 0.63 to 4.3 or more, so one mass stands for them only roughly. Another valley at a point near k = (0.45, 0, 0), 0.06 eV further from the gap, is left out.", "Each band within 0.12 eV of an edge is calculated out to 0.4 Å⁻¹ from it, and interpolated smoothly between the calculated directions. The conductivity mass is from the carriers' mean squared speed in those bands, by Boltzmann's weights. Their kT is set to two fifths of the phonons' energy, so that a parabolic band's current would be carried at that energy.", "For the coupling and the range of masses, a band is taken as a parabola in each direction, which understates α and the polaron's mass where it flattens further out. Where it doesn't reach the phonons' energy, the parabola is fitted where it comes nearest to that, and is rough. In the coupling, a split-off band counts by its Boltzmann factor at 300 K, or is left out if it's over 0.04 eV away and flat in some direction. A polaron's mass is the conductivity mass times the factor that Feynman's whole solution gives for the ellipsoid that best fits its band.", "The lowest vibration at Γ, at 19 cm⁻¹, is too near zero to tell whether the crystal would distort.", "The remaining notes are on the crystal's structure and ground state.", "The crystal lies 8 meV per atom above another structure of this formula, one from the Materials Project in space group I4_1/a.", "Without spin–orbit coupling, a wide gap in r²SCAN of an oxide of Bi is typically within about 10% of the measured edge of absorption."]}, "run_times": {"this_property": ["r²SCAN DFPT Γ-point phonons, permittivity and Born charges with their ground state (24 atoms, 48 k-points, further k-points of its own for the field's response): 6.5 min on 16 vCPUs (Intel Xeon).", "r²SCAN DFPT Γ-point phonons with their ground state (24 atoms, 192 k-points): 4.4 min on 16 vCPUs (Intel Xeon).", "r²SCAN single point with band energies, 2 runs (24 atoms, 32 k-points): 14 s (bands at 99 k-points) and 18 s (bands at 105 k-points) on 16 vCPUs (AMD EPYC).", "r²SCAN single point with band energies, 6 runs (24 atoms, 32 k-points): from 13 s (bands at 1 k-point) to 84 s (bands at 169 k-points) on 4 vCPUs, summing to 2.9 min.", "Together these used 3.2 vCPU-hours."]}}